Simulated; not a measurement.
{"formula": "TlBiTe2", "space_group": "R-3m", "property": "point defect", "of": {"defect": "interstitial H"}, "method": {"name": "r²SCAN+rVV10 supercell at one k-point, searched from several starting structures in PBEsol, corrected for its size, and set against HSE06's band edges", "program": "VASP 6.6.1, with our DFT code for the band edges and the permittivity, and pydefect 0.10.1 for the correction", "known_error": "Hydrogen's levels were 0.07 eV from measured ones on average in eight semiconductors; formation energies were 0.5 eV off for Schottky and Frenkel pairs, nearly all in halides, and a like calculation of neutral oxygen vacancies was 0.8 eV off."}, "notes": ["Charges from +1 to −1 were calculated, in a supercell of 48 atoms whose images lie 12.2 Å apart. There, at one mean-value k-point, away from Γ, VASP relaxed ten defect structures with PBEsol, and then, with r²SCAN+rVV10, the best at each charge that the defect held. A relaxation stops, often at its first step in the second functional, once it is predicted to gain under 4 meV more in the first or 8 meV in the second, and that gain is counted. One that runs out of steps may have up to 50 meV left. The size correction (after Kumagai and Oba) uses a static permittivity of 65 to 114 by axis.", "H₂ is taken as no richer than at 1000 K and 1 bar, and all else is at 0 K.", "Only its likeliest places were calculated, so a lower one may have been missed. Only the nearest neighbours are listed, so longer bonds may be left out.", "The remaining notes are on the crystal's structure and ground state.", "Without spin–orbit coupling, the gap in r²SCAN+rVV10 of a compound of Pb, Bi or Po can be far wider than the real one, as it is in PbTe and Bi₂Te₃.", "With spin–orbit coupling a gap in r²SCAN+rVV10 is usually too narrow, so it needn't be nearer the real one than the gap without."], "structure": {"cell": {"a": 4.522, "c": 23.504}, "sites": [["Tl", "3a", 0, 0, 0], ["Bi", "3b", 0, 0, 0.5], ["Te", "6c", 0, 0, 0.242]], "relaxed_in": "r²SCAN+rVV10", "starting_structure": "a calculated one from the Materials Project"}, "values": {"host_band_gap_eV": 0.67, "stable_charges": [1, -1], "transition_levels": [{"charges": "+1/-1", "above_valence_band_eV": 0.5, "below_conduction_band_eV": 0.17}], "formation_energy_with_fermi_level_at_valence_band_top_eV": {"+1": 1.34, "-1": 2.34}, "formation_energy_with_fermi_level_in_mid_gap_eV": 1.68, "growth_for_these_energies": {"favours_the_defect": "most", "chemical_potentials_from_elements_at_0_K_eV": {"H": -0.71}, "in_equilibrium_with": ["H₂ gas at 1000 K and 1 bar"]}}, "ground_state": {"method": "r²SCAN+rVV10", "program": "our DFT code", "energy_above_hull_meV_per_atom": 0, "magnetic_order": "none"}, "notes_on_the_results": {"notes": ["Aligned by the mean electrostatic potential, HSE06's valence-band top lies 0.10 eV below r²SCAN+rVV10's, and its conduction-band bottom 0.02 eV above r²SCAN+rVV10's, whose gap is 0.55 eV with the supercell's settings. Spin–orbit coupling is left out, and may narrow that gap by up to about 1 eV. Unless it is said below, a deep level stays put while those edges move, so its depth changes by that edge's shift.", "The level (+1/−1) takes more than one electron at once (negative U), and there the charge 0 lies 0.17 eV higher by a hydrogen-like estimate.", "At a charge of +1, it has 1 Te at 1.72 Å. At a charge of −1, it has 1 Bi at 1.93 Å, and one Bi atom has moved 0.8 Å towards it."]}, "run_times": {"this_property": ["Our DFT code, r²SCAN single point, 2 runs (4 atoms): 7 s (64 k-points) and 10 s (256 k-points) on 4 vCPUs (AMD EPYC).", "Our DFT code, r²SCAN single point with band energies, 3 runs (4 atoms, 196 k-points): from 5 s (bands at 11 k-points) to 15 s (bands at 98 k-points) on 4 vCPUs (AMD EPYC), summing to 27 s.", "Our DFT code, HSE06 single point with band energies (4 atoms, 108 k-points, bands at 2 k-points): 33 s on 16 vCPUs (AMD EPYC).", "Our DFT code, r²SCAN single point with band energies (4 atoms, 196 k-points, bands at 4 k-points): 8 s on 4 vCPUs (Intel Xeon 6975P-C).", "Our DFT code, r²SCAN DFPT Γ-point phonons, permittivity and Born charges with their ground state (4 atoms, 256 k-points, further k-points of its own for the field's response): 3.3 min on 4 vCPUs (Intel Xeon Platinum 8175M).", "pydefect, finite-size charge corrections, 10 runs: 2 to 3 s each on 4 vCPUs, summing to 24 s.", "Its runs, timed or not, include those on the perfect crystal, and any on an element, but not those behind its hull of competing phases."]}}